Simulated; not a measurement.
{"formula": "Ca8PtIn2", "space_group": "C2/m", "property": "electric field gradients and quadrupole couplings", "method": {"name": "r²SCAN", "program": "dft", "known_error": "These runs use's own PAW data, which differ from the ground state's."}, "notes": ["The gradients are for atoms at rest. Vzz is the tensor's principal value of largest size. A coupling is the size of eQVzz/h, for the isotope's tabulated quadrupole moment Q (Stone, IAEA, INDC(NDS)-0833, 2021). A site's number counts its element's sites in the structure's order.", "Spin–orbit coupling is left out, which can move the gradients at and beside Pt and In. In our tests it moved some heavy elements' by next to nothing, and Bi's in Bi₂Se₃ by over half.", "We haven't compared a gradient at Pt with measurement, so the known error doesn't cover it."], "caution": "Some of these results are doubtful; see the notes after them.", "structure": {"cell": {"a": 18.707, "b": 5.42, "c": 7.22, "beta": 108.54}, "sites": [["Ca", "4i", 0.0948, 0, 0.4201], ["Ca", "4i", 0.1496, 0, 0.9506], ["Ca", "4i", 0.2915, 0, 0.7104], ["Ca", "4i", 0.4787, 0, 0.2076], ["Pt", "2a", 0, 0, 0], ["In", "4i", 0.3195, 0, 0.2927]], "relaxed_in": "r²SCAN", "starting_structure": "a calculated one from the Alexandria database"}, "values": {"sites": {"Ca1": {"Vzz_1e21_V_per_m2": -2.69, "asymmetry": 0.76, "isotope": "43Ca", "quadrupole_coupling_size_MHz": 2.65, "highest_NQR_line_MHz": 0.533}, "Ca2": {"Vzz_1e21_V_per_m2": -1.4, "asymmetry": 0.22, "isotope": "43Ca", "quadrupole_coupling_size_MHz": 1.38, "highest_NQR_line_MHz": 0.295}, "Ca3": {"Vzz_1e21_V_per_m2": 0.77, "asymmetry": 0.29, "isotope": "43Ca", "quadrupole_coupling_size_MHz": 0.76, "highest_NQR_line_MHz": 0.161}, "Ca4": {"Vzz_1e21_V_per_m2": 1.64, "asymmetry": 0.28, "isotope": "43Ca", "quadrupole_coupling_size_MHz": 1.62, "highest_NQR_line_MHz": 0.345}, "Pt": {"Vzz_1e21_V_per_m2": 11.0, "asymmetry": 0.16, "Vzz_axis": "towards a neighbouring Ca"}, "In": {"Vzz_1e21_V_per_m2": -8.57, "asymmetry": 0.41, "isotope": "115In", "quadrupole_coupling_size_MHz": 160, "highest_NQR_line_MHz": 26.3}}}, "ground_state": {"method": "r²SCAN", "program": "dft", "energy_above_hull_meV_per_atom": 47, "magnetic_order": "none"}, "notes_on_the_results": {"notes": ["By Löwdin's projections in the DFT code, Pt's d orbitals hold 9.17 electrons, and dxy + dx²−y² − (dxz + dyz)/2 − dz² is 0.00, with z along the axis of Vzz. These counts move charge from anions to cations, so they compare only between sites with like neighbours, and to about 0.03 electron. A positive imbalance makes Vzz more positive, but uneven p orbitals, which aren't counted, often outweigh it.", "The gradient at Pt is what is left of large parts that cancel.", "At Ca1, Ca2, Ca3, Ca4 and In, a coarser mesh of k-points may change the gradient by up to a quarter, or by 0.04 × 10²¹ V/m² where it is small."]}, "run_times": {"this_property": ["r²SCAN single point with electric field gradients (11 atoms, 576 k-points): 3.4 min on 4 vCPUs (Intel Xeon).", "r²SCAN single point with electric field gradients on a coarser k-mesh as a check (11 atoms, 240 k-points): 60 s on 4 vCPUs (Intel Xeon).", "r²SCAN single point (11 atoms, 240 k-points): 18 s on 16 vCPUs (AMD EPYC).", "Together these used 22 vCPU-minutes."]}}